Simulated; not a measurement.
{"material": "amorphous SiO₂/largely crystalline HfO₂ with an oxide layer of 75% P and 25% Sr", "family": "dipole layers between amorphous silica and largely crystalline hafnia", "design": {"dopant": "Sr", "codopant": "P", "share": 75}, "added_cations_1e14_per_cm2": {"P": 5.44, "Sr": 1.81}, "method": "Learned potentials made this structure. NEP89 quenched the two films, and PET-MAD relaxed them, and then, with every mass set to 25 u, melted the middle of the stack at 5000 K, held it at 3200 K for 4.5 ps, cooled it to 1400 K in 9 ps and then to 100 K, and relaxed it. r²SCAN at 500 eV (PAW, Γ point, dipole correction) then relaxed it for up to 12 steps, towards 0.12 eV/Å. Atoms tagged 0 stayed where the potentials put them, and those tagged 2 moved as one body. The undoped stacks' and crystalline oxides' values were calculated beforehand in the DFT code, with the same PAW files. A threshold shift is the vacuum step of a blank, which is the same stack with a layer of HfO₂, less this stack's. In trials with P alone, no chain of bonds joined the silica to the hafnia in 3 of 16 cells. The shift of such a cell is that of two separate faces with the oxide between them, and not of a bonded gate stack.", "check_against_measurements": "This method missed its check: for six elements, differences between mean shifts were 0.32 V off, where 0.25 was allowed and predicting no change gives 0.44. That supports a large change's direction, and not its size. The other quantities are unchecked. No measured shift was compared for P. Measured with Sr alone, in other stacks: the most negative of five caps of unknown dose (Kirsch et al., Applied Physics Letters, 2008), whose shifts were 0.25 to 0.6 V in size (Sivasubramani et al., VLSI Symposium 2007).", "limits": "There is no silicon channel, gate metal or fixed charge, and the layer was put at the interface by hand. The potentials have no explicit long-range electrostatics. PET-MAD's energies favour large dipoles more than r²SCAN's do, so it probably exaggerates differences between layers. The slab's free faces can set its gap. The melt's height is fixed by an assumed volume for each oxide, which the added thickness mostly repeats.", "note": "This is one small glass. Its step scatters from glass to glass by 0.6 to 1.2 V, depending on the layer, so only the mean of many is a prediction. A state's shares are as the DFT code divides it among the atoms, and another division would give other shares.", "zero_of_the_shifts": "The blank only adds HfO₂ to HfO₂, which should shift nothing, yet its vacuum step lies 0.26 ± 0.05 V from that of the stack with no layer, for an unknown cause. So the zero of these shifts is unsure by about that much, and those from the blank were mostly more negative than the measured ones.", "threshold_shift_of_all_cells_V": {"mean": -0.526, "standard_error": 0.096, "cells": 126, "mean_from_the_stack_with_no_layer": -0.262}, "r2SCAN": {"vacuum_step_hafnia_less_silica_eV": -1.434, "slab_gap_eV": 3.691, "highest_filled_state_shares": {"O": 0.96, "Si": 0.0, "Hf": 0.01, "Sr": 0.01, "P": 0.02}, "lowest_empty_state_shares": {"O": 0.4, "Si": 0.0, "Hf": 0.6, "Sr": 0.0, "P": 0.0}, "threshold_shift_V": 0.435, "largest_force_left_eV_per_angstrom": 1.062, "dopants": {"P": {"effective_coordination_number": 3.86, "oxygen_bond_angstrom": 1.539, "share_of_its_oxygens_on_Si": 0.08, "share_of_its_oxygens_on_Hf": 0.67}, "Sr": {"effective_coordination_number": 5.03, "oxygen_bond_angstrom": 2.555, "share_of_its_oxygens_on_Si": 0.17, "share_of_its_oxygens_on_Hf": 0.33}}, "Si_O_Si_bridges": 47, "oxygens_on_one_Si": 2, "O_O_bonds": 0}, "structure_from_the_learned_potentials": {"cell_angstrom": [10.5, 10.5, 30.0], "elements": "O O Si Si Si Si O Si O O O Si O O O O O O O O Si Si Si Si O O O O O O O Si O O O O O O Si O Si O O O Si Si Si Si O O Si Si Si O O O Si O O O O O O Si Si Si O O O O O O Hf O O O Hf O Hf O O Hf Hf O Hf O O O O Hf O Hf Hf O O O O O O O O O O O O O O O O Hf O O Hf Hf O Hf O O O O Hf Hf Hf O Hf Hf Hf Hf O O O O O O Hf O O O O Hf Hf O O Hf O O Sr O O O P O P O P O P P O O P O O O Sr O O O O", "tags": "0100001111100111010100100100001000100110110110111110111110110001001100001121112222212221222111221122212121111112122221121212122112112221121121211111111111111111111111111", "positions_angstrom": [[1.488, 1.186, 6.905], [3.575, 1.476, 9.783], [5.208, 3.607, 6.249], [2.001, 6.512, 8.47], [0.108, 1.765, 7.599], [2.524, 10.424, 6.679], [0.23, 3.924, 11.052], [7.91, 1.178, 11.714], [3.533, 3.279, 11.655], [3.824, 0.604, 12.221], [6.813, 2.315, 12.025], [10.142, 4.735, 7.899], [2.964, 9.984, 8.198], [9.38, 9.11, 10.711], [4.713, 9.645, 10.221], [7.969, 0.221, 13.006], [0.076, 7.246, 5.105], [8.13, 8.092, 12.942], [6.92, 10.474, 6.117], [5.712, 9.298, 12.695], [5.449, 0.636, 6.451], [6.545, 5.991, 6.39], [4.152, 4.757, 11.453], [3.738, 6.014, 6.114], [5.057, 3.62, 7.865], [6.612, 3.856, 9.924], [7.717, 6.801, 5.634], [5.443, 2.107, 5.772], [2.614, 6.814, 5.281], [1.752, 9.341, 5.747], [2.109, 7.1, 10.002], [5.653, 4.68, 8.928], [9.348, 0.839, 7.09], [1.266, 7.563, 7.474], [7.301, 8.017, 10.478], [9.539, 5.99, 7.079], [3.376, 6.123, 7.699], [3.26, 8.488, 12.016], [9.431, 4.876, 10.768], [9.103, 8.836, 6.22], [4.385, 9.621, 11.822], [0.233, 1.842, 9.212], [10.342, 3.314, 7.119], [9.377, 1.751, 11.446], [6.802, 3.851, 11.54], [9.23, 7.217, 6.034], [3.123, 1.763, 11.314], [7.178, 9.361, 13.361], [4.448, 5.182, 9.907], [9.147, 4.589, 9.187], [0.227, 2.305, 10.777], [4.172, 0.146, 9.076], [2.357, 7.201, 11.629], [8.257, 4.462, 11.791], [9.524, 6.469, 11.062], [0.988, 7.344, 12.558], [8.666, 7.781, 11.414], [7.96, 9.428, 8.314], [1.519, 1.658, 11.482], [7.38, 0.324, 10.437], [6.523, 4.466, 5.823], [3.907, 4.44, 5.686], [3.986, 0.092, 5.931], [7.959, 9.415, 9.894], [1.427, 7.761, 5.857], [8.323, 10.082, 6.888], [5.597, 4.7, 12.208], [3.174, 5.864, 12.07], [5.176, 6.732, 5.924], [1.083, 5.178, 8.51], [6.45, 5.825, 8.041], [5.37, 0.556, 8.071], [7.645, 1.798, 20.675], [4.171, 5.455, 19.228], [7.557, 4.251, 23.072], [7.484, 5.659, 19.271], [6.186, 9.681, 19.385], [5.542, 7.969, 20.225], [7.558, 8.032, 24.451], [0.562, 6.786, 22.87], [4.057, 4.257, 23.082], [5.808, 5.368, 23.356], [4.055, 8.035, 24.457], [9.422, 0.442, 21.209], [5.808, 0.124, 23.364], [0.557, 4.256, 23.082], [9.307, 1.486, 24.844], [4.213, 2.941, 19.064], [2.306, 1.491, 24.851], [4.057, 2.787, 24.475], [5.807, 1.488, 24.842], [0.54, 6.41, 20.73], [7.444, 6.908, 20.761], [2.213, 0.337, 21.173], [2.307, 9.184, 24.888], [2.307, 3.936, 24.895], [0.072, 1.223, 19.004], [0.324, 8.333, 14.901], [9.304, 3.932, 24.893], [0.56, 9.51, 23.072], [4.05, 1.538, 22.889], [9.851, 3.009, 17.5], [2.306, 6.741, 24.835], [3.901, 10.418, 19.498], [7.556, 1.534, 22.886], [10.274, 8.105, 20.301], [9.271, 3.061, 20.794], [5.774, 5.632, 21.233], [5.849, 2.873, 20.965], [5.841, 4.283, 19.363], [7.393, 3.089, 15.91], [4.045, 6.786, 22.871], [9.675, 9.654, 19.243], [0.559, 8.034, 24.456], [5.809, 9.179, 24.883], [2.307, 0.129, 23.369], [7.557, 9.506, 23.065], [1.459, 9.656, 19.054], [7.774, 0.492, 19.107], [4.055, 9.511, 23.072], [9.445, 7.402, 16.174], [0.557, 2.786, 24.476], [4.125, 1.779, 20.69], [9.308, 6.736, 24.824], [0.4, 1.995, 20.887], [9.307, 5.367, 23.356], [2.307, 5.374, 23.36], [3.973, 6.768, 20.708], [10.042, 6.182, 14.461], [5.81, 3.933, 24.894], [2.307, 5.186, 17.269], [5.898, 0.353, 21.084], [5.805, 6.739, 24.822], [0.559, 1.538, 22.889], [7.557, 2.784, 24.472], [1.998, 6.663, 19.197], [7.864, 8.63, 19.822], [9.306, 9.177, 24.881], [9.185, 5.776, 21.25], [9.036, 4.363, 18.755], [9.309, 0.123, 23.365], [0.336, 0.998, 16.5], [7.555, 6.78, 22.868], [2.484, 4.21, 19.1], [2.368, 5.534, 21.302], [1.818, 2.626, 17.91], [4.205, 5.988, 15.633], [8.427, 5.196, 16.877], [2.859, 8.486, 20.811], [7.411, 7.622, 16.429], [0.794, 7.039, 14.145], [2.092, 6.443, 14.57], [0.489, 1.957, 17.616], [5.1, 8.175, 15.513], [6.358, 8.667, 16.104], [9.42, 9.08, 17.394], [2.562, 9.768, 20.04], [7.093, 4.545, 16.202], [2.278, 2.824, 20.734], [6.58, 5.353, 15.051], [1.875, 6.649, 17.625], [0.329, 6.684, 17.414], [6.18, 9.628, 17.312], [2.762, 7.653, 17.014], [8.3, 1.024, 16.448], [5.953, 4.609, 17.314], [0.432, 4.651, 19.51], [7.103, 9.587, 14.995], [7.502, 3.076, 19.016]]}, "structure_after_r2SCAN": {"cell_angstrom": [10.5, 10.5, 30.0], "elements": "O O Si Si Si Si O Si O O O Si O O O O O O O O Si Si Si Si O O O O O O O Si O O O O O O Si O Si O O O Si Si Si Si O O Si Si Si O O O Si O O O O O O Si Si Si O O O O O O Hf O O O Hf O Hf O O Hf Hf O Hf O O O O Hf O Hf Hf O O O O O O O O O O O O O O O O Hf O O Hf Hf O Hf O O O O Hf Hf Hf O Hf Hf Hf Hf O O O O O O Hf O O O O Hf Hf O O Hf O O Sr O O O P O P O P O P P O O P O O O Sr O O O O", "tags": "0100001111100111010100100100001000100110110110111110111110110001001100001121112222212221222111221122212121111112122221121212122112112221121121211111111111111111111111111", "positions_angstrom": [[1.488, 1.186, 6.905], [3.623, 1.499, 9.784], [5.208, 3.607, 6.249], [2.001, 6.512, 8.47], [0.108, 1.765, 7.599], [2.524, 10.424, 6.679], [0.238, 3.772, 11.033], [7.949, 0.988, 11.82], [3.454, 3.336, 11.656], [3.916, 0.658, 12.225], [6.875, 2.175, 12.018], [10.142, 4.735, 7.899], [2.964, 9.984, 8.198], [9.409, 8.972, 10.681], [4.708, 9.639, 10.218], [7.916, -0.011, 13.102], [0.076, 7.246, 5.105], [8.101, 7.866, 12.809], [6.92, 10.474, 6.117], [5.655, 9.148, 12.664], [5.449, 0.636, 6.451], [6.545, 5.991, 6.39], [4.252, 4.735, 11.448], [3.738, 6.014, 6.114], [5.057, 3.62, 7.865], [6.602, 3.818, 9.926], [7.717, 6.801, 5.634], [5.443, 2.107, 5.772], [2.614, 6.814, 5.281], [1.752, 9.341, 5.747], [2.182, 7.06, 9.991], [5.653, 4.68, 8.928], [9.348, 0.839, 7.09], [1.266, 7.563, 7.474], [7.35, 7.852, 10.343], [9.539, 5.99, 7.079], [3.376, 6.123, 7.699], [3.09, 8.637, 11.974], [9.476, 4.759, 10.757], [9.103, 8.836, 6.22], [4.357, 9.634, 11.814], [0.165, 1.755, 9.22], [10.342, 3.314, 7.119], [9.439, 1.533, 11.574], [6.867, 3.707, 11.532], [9.23, 7.217, 6.034], [3.156, 1.781, 11.31], [7.132, 9.083, 13.316], [4.461, 5.142, 9.899], [9.152, 4.529, 9.176], [0.218, 2.154, 10.8], [4.172, 0.146, 9.076], [2.512, 7.17, 11.587], [8.301, 4.352, 11.772], [9.616, 6.35, 11.014], [1.229, 6.844, 12.546], [8.688, 7.617, 11.309], [7.96, 9.428, 8.314], [1.564, 1.552, 11.443], [7.406, 0.162, 10.529], [6.523, 4.466, 5.823], [3.907, 4.44, 5.686], [3.986, 0.092, 5.931], [7.987, 9.304, 9.881], [1.427, 7.761, 5.857], [8.323, 10.082, 6.888], [5.654, 4.514, 12.251], [3.642, 6.091, 12.041], [5.176, 6.732, 5.924], [1.083, 5.178, 8.51], [6.45, 5.825, 8.041], [5.37, 0.556, 8.071], [8.524, 0.518, 20.483], [5.005, 4.145, 19.002], [8.415, 2.891, 22.844], [8.354, 4.475, 18.937], [7.012, 8.365, 19.25], [6.424, 6.626, 20.082], [8.416, 6.672, 24.223], [1.42, 5.425, 22.642], [4.915, 2.897, 22.854], [6.666, 4.008, 23.128], [4.914, 6.675, 24.229], [10.288, -0.92, 20.952], [6.666, -1.237, 23.136], [1.416, 2.896, 22.854], [10.165, 0.126, 24.616], [5.074, 1.631, 18.852], [3.164, 0.131, 24.623], [4.915, 1.427, 24.247], [6.666, 0.128, 24.614], [1.367, 5.026, 20.508], [8.316, 5.584, 20.541], [3.108, -1.021, 20.973], [3.166, 7.823, 24.66], [3.165, 2.575, 24.667], [0.714, 0.043, 18.786], [0.908, 7.074, 15.035], [10.162, 2.571, 24.665], [1.418, 8.15, 22.844], [4.908, 0.178, 22.66], [10.741, 1.796, 17.103], [3.164, 5.381, 24.607], [4.741, 9.108, 19.252], [8.414, 0.173, 22.658], [11.158, 6.725, 20.021], [10.08, 1.682, 21.009], [6.665, 4.263, 20.987], [6.73, 1.537, 20.694], [6.726, 2.974, 19.13], [8.173, 1.876, 15.555], [4.903, 5.426, 22.643], [10.501, 8.343, 19.107], [1.417, 6.673, 24.228], [6.668, 7.819, 24.655], [3.166, -1.231, 23.141], [8.416, 8.146, 22.837], [2.247, 8.474, 18.85], [8.498, -0.769, 18.857], [4.914, 8.15, 22.844], [9.914, 6.102, 16.021], [1.415, 1.426, 24.248], [4.976, 0.443, 20.469], [10.167, 5.376, 24.596], [1.216, 0.757, 20.683], [10.165, 4.007, 23.128], [3.165, 4.013, 23.132], [4.873, 5.417, 20.512], [10.277, 5.286, 14.041], [6.668, 2.573, 24.666], [2.973, 3.716, 16.962], [6.708, -0.972, 20.917], [6.664, 5.379, 24.594], [1.417, 0.178, 22.661], [8.415, 1.424, 24.244], [2.668, 5.158, 18.856], [8.719, 7.418, 19.836], [10.164, 7.816, 24.653], [10.023, 4.438, 21.021], [9.932, 3.254, 18.229], [10.167, -1.237, 23.137], [1.064, -0.38, 16.342], [8.414, 5.42, 22.64], [3.331, 2.846, 18.865], [3.221, 4.211, 21.053], [2.64, 1.202, 17.726], [4.575, 4.845, 15.048], [9.018, 4.07, 16.439], [3.7, 7.105, 20.412], [8.047, 6.742, 15.589], [1.127, 6.008, 13.924], [2.301, 5.122, 14.078], [1.27, 0.647, 17.392], [5.533, 7.012, 15.259], [6.773, 7.598, 15.796], [10.012, 7.635, 17.346], [3.404, 8.469, 19.79], [7.686, 3.272, 15.878], [3.152, 1.504, 20.53], [6.984, 4.036, 14.798], [2.37, 5.11, 17.323], [0.772, 4.975, 17.251], [6.714, 8.102, 17.252], [3.006, 6.22, 16.576], [9.03, -0.149, 16.318], [6.726, 3.204, 17.114], [1.201, 3.12, 19.348], [7.078, 8.966, 14.958], [8.562, 1.919, 18.854]]}, "run_times": ["melt and quench of 2 cells with the learned potential PET-MAD, 64 runs (169 atoms): 3,320 to 8,867 s each on 4 vCPUs (AMD EPYC).", "r²SCAN relaxation, 127 runs (169 atoms): 142 to 1,340 s each on 16 vCPUs (AMD EPYC, Intel Xeon).", "HSE06 single point, 4 runs (169 atoms): 420 to 1,516 s each on 16 vCPUs (AMD EPYC, Intel Xeon)."]}